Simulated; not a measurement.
{"formula": "Sr3Ag4Sb4", "space_group": "Immm", "property": "surface energy and work function", "of": {"face": "(0 0 1)", "termination": "half a plane of SrSb2, with Sr at 2.07 Å beneath it as cut"}, "method": {"name": "r²SCAN+rVV10 on a slab", "program": "dft", "known_error": "In our r²SCAN tests, work functions were 0.2 eV too low on average and up to 0.7 (37 faces of 16 crystals), and five elements' mean surface energies within 21% of measurement; compounds' are untested."}, "notes": ["The surface stress is rough: in our test on one face of a metal, it went from 0.8 to 1.9 N/m with the mesh and the thickness.", "The cut leaves half of one plane on each side, and a face that ends in a whole plane can have very different values.", "The cut breaks 13.8 Sr–Sb (3.42 to 3.50 Å), 5.5 Ag–Sb (2.81 Å), 2.8 Sb–Sb (2.90 Å) and 2.8 Sr–Sr (4.13 Å) bonds per nm², for the two new faces together.", "The slab is bare and stoichiometric. A learned potential (PET-OMat) chose its cut and starting positions, from which r²SCAN+rVV10 relaxed it. A reconstruction may have been missed, and no other thickness was tried.", "The values leave out spin–orbit coupling."], "structure": {"cell": {"a": 4.844, "b": 7.464, "c": 15.777}, "sites": [["Sr", "2a", 0, 0, 0], ["Sr", "4j", 0.5, 0, 0.369], ["Ag", "8l", 0, 0.3086, 0.3303], ["Sb", "4h", 0, 0.1941, 0.5], ["Sb", "4i", 0, 0, 0.2171]], "relaxed_in": "r²SCAN+rVV10", "starting_structure": "a calculated one, made by putting other elements into a structure from the Materials Project or the Crystallography Open Database and relaxing it with the learned potential PET-OMat", "slab": {"atoms": 44, "thickness_A": 15.8, "surface_cell": {"a": 4.84, "b": 14.93, "gamma": 90.0}}}, "values": {"surface_energy_J_per_m2": 0.98, "work_function_eV": 4.55, "tensile_surface_stress_averaged_over_directions_N_per_m": 0.8, "outer_atoms_move_out_from_slab_middle_A": {"Sr": 0.04, "Sb": -0.06}}, "ground_state": {"method": "r²SCAN+rVV10", "program": "dft", "energy_above_hull_meV_per_atom": 7, "magnetic_order": "none"}, "notes_on_the_results": {"notes": ["Another cut of this face gives 0.94 J/m², as the mean of its two sides.", "Another cut of this face gives 0.86 J/m², as the mean of its two sides."]}, "run_times": {"this_property": ["The learned potential PET-OMat, first guess at the structure, which DFT may not use (11 atoms): 6 s on 4 vCPUs (AMD EPYC).", "The learned potential PET-OMat, screening and relaxations of candidate slabs, 3 runs (at most 112 atoms): from 63 s (1 face) to 5.4 min (13 faces) on 16 vCPUs (AMD EPYC), summing to 7.8 min.", "r²SCAN+rVV10 relaxation in a fixed cell, 5 runs (cell with vacuum): from 67 s (55 atoms, 15 k-points, 5 steps) to 2.7 min (44 atoms, 20 k-points, 4 steps) on 16 vCPUs (Intel Xeon), summing to 8.6 min.", "r²SCAN+rVV10 single point, 10 runs: from 30 s (11 atoms, 864 k-points) to 3.8 min (22 atoms, 432 k-points) on 16 vCPUs, summing to 17 min.", "Together these used 8.9 vCPU-hours.", "These runs were for 5 cuts of its faces together."]}}